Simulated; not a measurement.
{"formula": "Fe2OsBr8", "space_group": "C2/m", "property": "relaxed structure and formation energy", "method": {"name": "r²SCAN+U+rVV10 (U = 2.5 eV on Fe)", "program": "dft", "known_error": "On oxides and halides with a U in our tests, it missed measured formation enthalpies by 0.03 eV per atom and volumes by 2% on average. Its competing phases and elements may have used any of our builds. Put on one zero, their energies agreed within 0.13 meV per atom in nine of ten, but about one magnetic run in fifty ended in another state."}, "notes": ["A learned potential took the relaxation's first steps, and DFT finished it. No distortion of lower symmetry was looked for, except any that an order of spins or orbitals brings, so the crystal may be unstable against one.", "The values with spin–orbit coupling rest on a further run, with no atom moved and the spins started along c. All the others leave it out.", "The hull is built from a list of measured and predicted phases of these elements, in the same method. Most of those were relaxed by a learned potential and then loosely by DFT, which in a few left the potential's cell as it was.", "The energies of the metals with a U, and of O₂, F₂ and Cl₂, each have a shift that is fitted to measured formation enthalpies.", "A label such as Br1 counts that element's sites, in the structure's order.", "The formation energy is relative to Fe's fitted energy, hcp Os and solid Br₂.", "Our list of phases has no other structure of this formula, so none was compared.", "The magnetic orders were compared without spin–orbit coupling, which is strong on Os, and can change which is lowest.", "r²SCAN+U+rVV10 can choose the wrong magnetic order, or give one to a crystal that really has none."], "caution": "Some of these results are doubtful; see the notes after them.", "values": {"formation_energy_eV_per_atom": -0.453, "energy_above_hull_meV_per_atom": 103, "band_gap_eV": 0.42, "gap_is_direct": false, "least_direct_gap_eV": 0.5, "density_g_per_cm3": 4.87, "volume_Å3_per_atom": 29.16, "magnetic_order": "ferrimagnetic", "kind_of_order_is_decided_in_this_method": true, "net_moment_μB_per_formula_unit": 6.0, "formation_energy_with_spin_orbit_eV_per_atom": -0.455, "band_gap_with_spin_orbit_eV": 0.41, "dimensions_of_bonding": 1, "is_polar": false, "nearest_neighbours_Å": {"Fe–Br": 2.35, "Os–Br": 2.48}, "neighbours": {"Fe": "4 Br (1 at 2.35, 1 at 2.49 and 2 at 2.53 Å) [FeBr₄, with angles of 86, 108, 111 and 120°]", "Os": "6 Br (2 at 2.48 and 4 at 2.49 Å) [OsBr₆ octahedron]", "Br1": "1 Os at 2.48 Å and 1 Fe at 2.49 Å (Os–Br–Fe 117°)", "Br2": "1 Fe at 2.35 Å", "Br3": "1 Os at 2.49 Å and 1 Fe at 2.53 Å (Os–Br–Fe 92°)"}, "shortest_distances_of_other_pairs_Å": {"Fe–Os": 3.61}, "lowest_mixture_of_other_formulas": [{"formula": "FeBr2", "space_group": "P-3m1", "share_of_atoms": 0.545, "formation_energy_eV_per_atom": -0.838, "structure_is_from": "the Materials Project"}, {"formula": "OsBr4", "space_group": "Cmmm", "share_of_atoms": 0.455, "formation_energy_eV_per_atom": -0.218, "structure_is_by_analogy": true}], "energy_above_that_mixture_meV_per_atom": 103}, "structure": {"cell": {"a": 13.604, "b": 7.296, "c": 6.464, "beta": 90.51}, "sites": [["Fe", "4i", 0.1634, 0, 0.4433], ["Os", "2a", 0, 0, 0], ["Br", "4i", 0.1627, 0, 0.8287], ["Br", "4i", 0.3275, 0, 0.3342], ["Br", "8j", 0.064, 0.2359, 0.2457]], "relaxed_in": "r²SCAN+U+rVV10 (U = 2.5 eV on Fe)", "before_relaxation": {"source": "a calculated one from the Alexandria database", "space_group": "C2/m", "cell": {"a": 13.861, "b": 8.774, "c": 6.219, "beta": 90.55}, "sites": [["Fe", "4i", 0.1562, 0, 0.385], ["Os", "2a", 0, 0, 0], ["Br", "4i", 0.1511, 0, 0.7767], ["Br", "4i", 0.3201, 0, 0.3246], ["Br", "8j", 0.0727, 0.2133, 0.2276]]}}, "notes_on_the_results": {"notes": ["The crystal's relaxation moved far from the starting structure.", "Through its 4 Br, Fe shares an edge with 1 Os, and a corner with 1 Os. Through its 6 Br, Os shares edges with 2 Fe, and corners with 2 Fe.", "The strongest bonds, judged by their lengths, form chains, and the shortest contact between those is Br–Br at 3.63 Å.", "Occupations of the d shells' natural orbitals, out of 1 for each spin, with U = 2.5 eV on Fe: Fe, majority 1.00 × 3, 0.99 × 2 and minority 0.98, 0.12, 0.10, 0.08, 0.05.", "The electrons with a U may settle in several states, and this is the lowest that a search found in this cell.", "The band gap is indirect, from a point near k = (0.46, 0.49, 0.27) to the zone-boundary point k = (1, 0, 0). Both edges of the gap belong to the majority spin. The least direct gap within one spin lies at a point near k = (0.46, 0.49, 0.21). Here k is in the reciprocal axes of the conventional cell.", "The crystal has moments on Os, which has no U, and in our tests on such compounds the gap in r²SCAN+U+rVV10 was typically a third of HSE06's."]}, "run_times": {"relaxation_and_ground_state": ["The learned potential PET-OMat, first guess at the structure, which DFT may not use (11 atoms): 12 s on 4 vCPUs (AMD EPYC).", "r²SCAN+U+rVV10 single point, 6 runs (11 atoms): from 10 s (18 k-points, spin-polarised, light settings) to 36 s (24 k-points, spin-polarised) on 4 vCPUs (Intel Xeon), summing to 2.0 min.", "r²SCAN+U+rVV10 single point, 42 runs (spin-polarised): from 8 s (11 atoms, 64 k-points, light settings) to 43 s (22 atoms, 32 k-points, light settings) on 16 vCPUs (Intel Xeon), summing to 14 min.", "r²SCAN+U+rVV10 search for the lowest filling of the orbitals, 2 runs (11 atoms, 9 k-points, spin-polarised, light settings): 39 s to 7.0 min each on 4 vCPUs (Intel Xeon).", "r²SCAN+U+rVV10 relaxation, 7 runs (spin-polarised): from 16 s (11 atoms, 120 k-points, 2 steps) to 53 s (22 atoms, 60 k-points, 6 steps) on 16 vCPUs (Intel Xeon), summing to 3.8 min.", "r²SCAN+U+rVV10 single point with band energies, 4 runs (11 atoms, spin-polarised): from 11 s (48 k-points, bands at 17 k-points) to 36 s (120 k-points, bands at 125 k-points) on 16 vCPUs (Intel Xeon), summing to 78 s.", "r²SCAN+U+rVV10+SOC single point with band energies (11 atoms, 48 k-points, bands at 17 k-points): 36 s on 16 vCPUs (Intel Xeon).", "Together these used 5.9 vCPU-hours."]}}